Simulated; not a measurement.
{"formula": "Ti3Sn7O20", "space_group": "Cmmm", "property": "band gap under pressure", "method": {"name": "r²SCAN, from cells of slightly less and more volume with the shape and atoms relaxed, at 0 K", "program": "dft", "known_error": "In our tests of r²SCAN on nine mostly stiff crystals without moments, the gap's dE/d ln V was on average 1.0 eV from the measured one and its dE/dP 7 meV per GPa, though a soft crystal's error per GPa can be many times that."}, "notes": ["The slopes leave out spin–orbit coupling, which can change them.", "The remaining notes are on the crystal's structure and ground state.", "The gap in r²SCAN is typically 20 to 30% too narrow, by our tests."], "structure": {"cell": {"a": 6.657, "b": 6.662, "c": 15.678}, "sites": [["Ti", "2a", 0, 0, 0], ["Ti", "4l", 0, 0.5, 0.2995], ["Sn", "2c", 0.5, 0, 0.5], ["Sn", "4k", 0, 0, 0.1993], ["Sn", "4k", 0, 0, 0.3975], ["Sn", "4l", 0, 0.5, 0.0995], ["O", "4h", 0.1942, 0, 0.5], ["O", "4i", 0, 0.2972, 0], ["O", "8n", 0, 0.3088, 0.2032], ["O", "8n", 0, 0.3092, 0.3955], ["O", "8o", 0.1912, 0, 0.0959], ["O", "8o", 0.2029, 0, 0.2987]], "relaxed_in": "r²SCAN", "starting_structure": "a calculated one from the Materials Project"}, "values": {"gap_slope_with_pressure_meV_per_GPa": 15.5, "gap_slope_with_log_volume_eV": -3.28, "least_direct_gap_slope_with_log_volume_eV": -3.28, "hydrostatic_bulk_modulus_GPa": 212}, "ground_state": {"method": "r²SCAN", "program": "dft", "energy_above_hull_meV_per_atom": 30, "band_gap_eV": 2.38, "band_gap_with_spin_orbit_eV": 2.38, "magnetic_order": "none"}, "notes_on_the_results": {"notes": ["With 2% less and more volume (steps of 0.02 in ln V), and the shape and atoms relaxed, the pressure changes by +4.47 and −4.03 GPa, which is a bulk modulus of 212 GPa. Each 1% of volume changes a by 0.40%, b by 0.41% and c by 0.19%.", "The r²SCAN gap changes by +67 meV when squeezed and by −64 meV when stretched, so dE/d ln V is −3.28 eV and dE/dP is 15.5 meV per GPa.", "The gap stays direct, so the least direct gap has nearly the same slope."]}, "run_times": {"this_property": ["r²SCAN relaxation in a fixed cell, 6 runs (30 atoms, 120 k-points): from 16 s (1 step) to 35 s (4 steps) on 16 vCPUs (AMD EPYC), summing to 2.6 min.", "r²SCAN single point with band energies, 3 runs (30 atoms, 32 k-points, bands at 44 k-points): 11 to 17 s each on 16 vCPUs (AMD EPYC), summing to 42 s.", "Together these used 54 vCPU-minutes."]}}